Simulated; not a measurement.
{"material": "amorphous SiO₂/largely crystalline HfO₂ with an oxide layer of 50% Ba and 50% Li", "family": "dipole layers between amorphous silica and largely crystalline hafnia", "design": {"dopant": "Li", "codopant": "Ba", "share": 50}, "added_cations_1e14_per_cm2": {"Ba": 3.63, "Li": 3.63}, "method": "Learned potentials made this structure. NEP89 quenched the two films, and PET-MAD relaxed them, and then, with every mass set to 25 u, melted the middle of the stack at 5000 K, held it at 3200 K for 4.5 ps, cooled it to 1400 K in 9 ps and then to 100 K, and relaxed it. r²SCAN at 500 eV (PAW, Γ point, dipole correction) then relaxed it for up to 12 steps, towards 0.12 eV/Å. Atoms tagged 0 stayed where the potentials put them, and those tagged 2 moved as one body. The undoped stacks' and crystalline oxides' values were calculated beforehand in the DFT code, with the same PAW files. A threshold shift is the vacuum step of a blank, which is the same stack with a layer of HfO₂, less this stack's.", "check_against_measurements": "This method missed its check: for six elements, differences between mean shifts were 0.32 V off, where 0.25 was allowed and predicting no change gives 0.44. That supports a large change's direction, and not its size. The other quantities are unchecked. No measured shift was compared for Ba. No measured shift was compared for Li.", "limits": "There is no silicon channel, gate metal or fixed charge, and the layer was put at the interface by hand. The potentials have no explicit long-range electrostatics. PET-MAD's energies favour large dipoles more than r²SCAN's do, so it probably exaggerates differences between layers. The slab's free faces can set its gap. The melt's height is fixed by an assumed volume for each oxide, which the added thickness mostly repeats.", "note": "This is one small glass. Its step scatters from glass to glass by 0.6 to 1.2 V, depending on the layer, so only the mean of many is a prediction. A state's shares are as the DFT code divides it among the atoms, and another division would give other shares.", "zero_of_the_shifts": "The blank only adds HfO₂ to HfO₂, which should shift nothing, yet its vacuum step lies 0.26 ± 0.05 V from that of the stack with no layer, for an unknown cause. So the zero of these shifts is unsure by about that much, and those from the blank were mostly more negative than the measured ones.", "threshold_shift_of_all_cells_V": {"mean": -1.158, "standard_error": 0.077, "cells": 126, "mean_from_the_stack_with_no_layer": -0.893}, "r2SCAN": {"vacuum_step_hafnia_less_silica_eV": -0.071, "slab_gap_eV": 3.861, "highest_filled_state_shares": {"O": 0.94, "Si": 0.0, "Hf": 0.04, "Ba": 0.02, "Li": 0.0}, "lowest_empty_state_shares": {"O": 0.68, "Si": 0.25, "Hf": 0.01, "Ba": 0.03, "Li": 0.03}, "threshold_shift_V": -1.521, "largest_force_left_eV_per_angstrom": 0.05, "dopants": {"Ba": {"effective_coordination_number": 5.73, "oxygen_bond_angstrom": 2.748, "share_of_its_oxygens_on_Si": 0.48, "share_of_its_oxygens_on_Hf": 0.67}, "Li": {"effective_coordination_number": 3.03, "oxygen_bond_angstrom": 1.915, "share_of_its_oxygens_on_Si": 0.43, "share_of_its_oxygens_on_Hf": 0.57}}, "Si_O_Si_bridges": 46, "oxygens_on_one_Si": 6, "O_O_bonds": 0}, "structure_from_the_learned_potentials": {"cell_angstrom": [10.5, 10.5, 29.0], "elements": "O O O Si O O Si O O Si Si Si O O Si Si O Si O Si O Si Si Si O O Si O Si O O O Si Si O O Si O O Si O O Si O O O O O O O O O O Si O Si Si O O Si O O O O O O O O Si O O O O O O O Hf Hf Hf Hf Hf Hf O Hf O Hf O O O O Hf O Hf O O O Hf O O Hf O O O O O O Hf Hf O O O O Hf Hf O O O O O O O O O O Hf O O O O O Hf Hf Hf Hf O Hf O Hf O O O O O Hf Ba Ba O Li Li O O Li O O Ba O Li Ba", "tags": "10010000100000111011110111110010001010000100001011110011000110000111010121122221211111121222112222112211111121212121211121222121221122221212122111111111111111", "positions_angstrom": [[0.436, 10.437, 12.875], [1.394, 6.51, 7.666], [8.62, 4.161, 5.409], [0.333, 6.621, 11.278], [8.257, 10.079, 8.948], [5.277, 7.773, 5.88], [3.845, 8.242, 6.448], [9.301, 0.424, 6.847], [5.354, 8.099, 10.464], [4.896, 7.31, 9.159], [1.675, 0.043, 9.034], [8.517, 4.153, 8.536], [9.757, 8.275, 7.58], [2.667, 0.768, 7.997], [8.647, 10.472, 10.52], [7.004, 2.27, 11.435], [6.416, 2.141, 12.913], [6.628, 7.547, 6.734], [4.123, 5.917, 9.57], [0.803, 0.832, 11.564], [3.511, 4.1, 11.492], [6.598, 5.384, 14.436], [4.367, 3.67, 6.451], [5.694, 7.276, 12.196], [9.793, 1.061, 10.961], [9.694, 5.631, 11.843], [8.142, 5.063, 11.694], [0.507, 7.819, 12.359], [2.022, 5.938, 6.283], [6.277, 7.185, 8.301], [9.035, 9.172, 11.399], [3.202, 4.806, 6.317], [3.911, 0.792, 6.986], [8.727, 9.536, 7.498], [6.314, 2.74, 10.008], [3.847, 7.892, 8.052], [9.982, 9.039, 12.801], [3.892, 2.138, 6.028], [4.679, 3.568, 8.041], [0.535, 7.675, 8.386], [0.061, 2.708, 6.577], [8.196, 3.359, 11.631], [7.195, 4.681, 6.079], [7.486, 8.92, 6.666], [1.434, 8.998, 8.63], [0.747, 5.16, 5.566], [9.158, 8.822, 14.113], [3.81, 9.864, 6.206], [10.426, 7.142, 9.79], [7.286, 0.677, 11.053], [5.758, 6.58, 13.767], [1.596, 2.251, 11.667], [7.202, 4.192, 7.617], [10.064, 4.243, 6.228], [7.84, 4.95, 13.457], [3.386, 5.633, 10.982], [5.148, 2.332, 8.969], [7.341, 6.294, 6.018], [0.371, 0.977, 8.833], [3.251, 2.476, 11.492], [1.848, 10.476, 10.631], [2.702, 7.331, 5.694], [9.688, 4.899, 7.679], [8.979, 2.593, 8.653], [5.714, 4.137, 5.601], [4.128, 6.585, 12.047], [3.917, 1.981, 10.073], [8.25, 5.03, 9.864], [9.943, 1.676, 7.701], [5.98, 8.764, 12.732], [5.21, 1.019, 7.982], [6.943, 6.29, 11.488], [9.991, 0.898, 23.591], [1.551, 1.771, 18.274], [2.993, 4.248, 19.913], [1.242, 3.291, 21.576], [2.994, 4.709, 22.057], [1.242, 2.046, 23.163], [8.247, 7.291, 23.167], [5.011, 2.264, 14.46], [6.494, 4.71, 22.056], [8.293, 3.54, 19.424], [3.248, 2.627, 15.384], [8.045, 8.801, 19.332], [2.409, 6.455, 16.175], [1.506, 2.751, 16.307], [6.418, 9.941, 19.85], [8.253, 8.54, 21.584], [10.051, 4.57, 19.973], [1.243, 5.819, 21.776], [9.994, 9.955, 22.069], [1.245, 8.54, 21.583], [1.108, 3.375, 19.441], [1.082, 6.797, 18.55], [9.997, 8.587, 23.546], [2.993, 8.589, 23.539], [8.243, 2.044, 23.161], [2.991, 3.341, 23.532], [8.141, 4.64, 17.831], [6.63, 6.07, 17.9], [9.992, 3.34, 23.537], [4.742, 0.57, 21.773], [4.424, 1.709, 18.35], [7.082, 6.007, 15.84], [6.455, 4.697, 19.951], [6.414, 7.366, 19.604], [4.784, 8.618, 19.188], [2.997, 5.983, 17.928], [4.745, 5.823, 21.768], [9.972, 9.503, 19.847], [6.49, 3.34, 23.527], [4.78, 4.688, 17.962], [2.991, 9.957, 22.066], [6.188, 0.798, 17.791], [2.998, 6.146, 23.585], [8.143, 7.542, 17.796], [8.245, 0.567, 21.777], [1.16, 9.642, 17.865], [6.755, 2.272, 19.097], [1.546, 4.278, 17.669], [2.992, 0.9, 23.588], [5.546, 4.149, 14.652], [1.241, 0.568, 21.778], [4.74, 3.297, 21.573], [6.492, 9.958, 22.065], [9.767, 2.146, 19.18], [6.494, 6.147, 23.584], [6.163, 1.277, 15.794], [8.249, 3.291, 21.575], [8.245, 5.82, 21.773], [10.25, 0.532, 17.996], [4.88, 3.308, 19.371], [4.741, 2.046, 23.157], [4.746, 7.293, 23.163], [9.994, 6.145, 23.589], [9.994, 4.706, 22.061], [10.419, 1.433, 16.216], [1.245, 7.292, 23.168], [3.88, 1.814, 12.791], [6.496, 8.589, 23.537], [3.072, 9.762, 19.896], [4.744, 8.545, 21.581], [6.49, 0.9, 23.586], [1.438, 8.475, 19.446], [2.921, 5.309, 14.2], [9.05, 2.55, 14.296], [1.791, 5.914, 11.115], [5.731, 9.829, 11.327], [7.633, 6.843, 9.774], [3.299, 7.234, 19.581], [5.092, 9.706, 17.542], [2.948, 0.509, 18.435], [4.852, 7.136, 17.611], [8.211, 10.384, 17.888], [6.816, 8.74, 15.187], [0.558, 3.921, 15.062], [4.958, 6.195, 20.065], [10.139, 6.189, 16.551]]}, "structure_after_r2SCAN": {"cell_angstrom": [10.5, 10.5, 29.0], "elements": "O O O Si O O Si O O Si Si Si O O Si Si O Si O Si O Si Si Si O O Si O Si O O O Si Si O O Si O O Si O O Si O O O O O O O O O O Si O Si Si O O Si O O O O O O O O Si O O O O O O O Hf Hf Hf Hf Hf Hf O Hf O Hf O O O O Hf O Hf O O O Hf O O Hf O O O O O O Hf Hf O O O O Hf Hf O O O O O O O O O O Hf O O O O O Hf Hf Hf Hf O Hf O Hf O O O O O Hf Ba Ba O Li Li O O Li O O Ba O Li Ba", "tags": "10010000100000111011110111110010001010000100001011110011000110000111010121122221211111121222112222112211111121212121211121222121221122221212122111111111111111", "positions_angstrom": [[0.49, 10.383, 12.88], [1.394, 6.51, 7.666], [8.62, 4.161, 5.409], [0.375, 6.597, 11.245], [8.257, 10.079, 8.948], [5.277, 7.773, 5.88], [3.845, 8.242, 6.448], [9.301, 0.424, 6.847], [5.358, 8.11, 10.449], [4.896, 7.31, 9.159], [1.675, 0.043, 9.034], [8.517, 4.153, 8.536], [9.757, 8.275, 7.58], [2.667, 0.768, 7.997], [8.693, 10.447, 10.527], [7.086, 2.263, 11.387], [6.534, 2.152, 12.876], [6.628, 7.547, 6.734], [4.161, 5.896, 9.546], [0.853, 0.8, 11.591], [3.552, 4.083, 11.477], [6.699, 5.353, 14.399], [4.367, 3.67, 6.451], [5.716, 7.232, 12.191], [9.846, 1.03, 10.974], [9.731, 5.619, 11.8], [8.178, 5.054, 11.653], [0.577, 7.8, 12.308], [2.022, 5.938, 6.283], [6.277, 7.185, 8.301], [9.071, 9.146, 11.408], [3.202, 4.806, 6.317], [3.911, 0.792, 6.986], [8.727, 9.536, 7.498], [6.342, 2.718, 9.981], [3.847, 7.892, 8.052], [10.041, 8.989, 12.799], [3.892, 2.138, 6.028], [4.679, 3.568, 8.041], [0.535, 7.675, 8.386], [0.061, 2.708, 6.577], [8.275, 3.352, 11.543], [7.195, 4.681, 6.079], [7.486, 8.92, 6.666], [1.434, 8.998, 8.63], [0.747, 5.16, 5.566], [9.247, 8.707, 14.115], [3.81, 9.864, 6.206], [10.428, 7.133, 9.775], [7.337, 0.665, 11.038], [5.768, 6.48, 13.73], [1.664, 2.207, 11.712], [7.202, 4.192, 7.617], [10.064, 4.243, 6.228], [7.894, 4.924, 13.375], [3.411, 5.61, 10.951], [5.148, 2.332, 8.969], [7.341, 6.294, 6.018], [0.371, 0.977, 8.833], [3.31, 2.454, 11.502], [1.878, 10.465, 10.622], [2.702, 7.331, 5.694], [9.688, 4.899, 7.679], [8.979, 2.593, 8.653], [5.714, 4.137, 5.601], [4.141, 6.577, 12.01], [3.921, 1.983, 10.053], [8.251, 5.052, 9.838], [9.943, 1.676, 7.701], [6.007, 8.71, 12.746], [5.21, 1.019, 7.982], [6.954, 6.274, 11.454], [10.305, 1.0, 23.397], [1.809, 1.801, 18.118], [3.293, 4.345, 19.71], [1.556, 3.394, 21.381], [3.308, 4.811, 21.862], [1.556, 2.148, 22.969], [8.562, 7.393, 22.972], [5.19, 2.206, 14.434], [6.808, 4.812, 21.861], [8.616, 3.596, 19.237], [3.415, 2.561, 15.299], [8.343, 8.843, 19.168], [2.737, 6.532, 16.038], [1.671, 2.759, 16.171], [6.713, 10.027, 19.653], [8.567, 8.642, 21.389], [10.359, 4.642, 19.777], [1.557, 5.921, 21.582], [10.308, 10.057, 21.875], [1.559, 8.643, 21.388], [1.403, 3.435, 19.266], [1.369, 6.847, 18.386], [10.312, 8.689, 23.351], [3.307, 8.691, 23.345], [8.557, 2.146, 22.967], [3.305, 3.443, 23.337], [8.471, 4.66, 17.616], [6.937, 6.085, 17.821], [10.306, 3.442, 23.342], [5.056, 0.673, 21.578], [4.715, 1.747, 18.235], [7.264, 6.02, 15.736], [6.776, 4.799, 19.726], [6.728, 7.448, 19.488], [5.073, 8.681, 19.044], [3.278, 6.022, 17.791], [5.059, 5.925, 21.574], [10.285, 9.577, 19.654], [6.805, 3.442, 23.333], [5.072, 4.717, 17.751], [3.305, 10.059, 21.871], [6.484, 0.82, 17.707], [3.312, 6.248, 23.39], [8.442, 7.56, 17.66], [8.559, 0.669, 21.582], [1.46, 9.676, 17.658], [7.053, 2.358, 18.913], [1.834, 4.32, 17.488], [3.307, 1.003, 23.393], [5.711, 4.085, 14.673], [1.555, 0.671, 21.584], [5.054, 3.399, 21.378], [6.807, 10.06, 21.87], [10.053, 2.196, 19.024], [6.809, 6.249, 23.389], [6.449, 1.272, 15.69], [8.563, 3.393, 21.38], [8.56, 5.922, 21.578], [10.531, 0.543, 17.871], [5.177, 3.375, 19.181], [5.056, 2.148, 22.963], [5.06, 7.395, 22.968], [10.308, 6.247, 23.394], [10.309, 4.808, 21.866], [10.606, 1.44, 16.084], [1.559, 7.394, 22.973], [4.015, 1.784, 12.75], [6.81, 8.691, 23.342], [3.37, 9.84, 19.701], [5.058, 8.647, 21.386], [6.805, 1.002, 23.391], [1.743, 8.535, 19.26], [3.132, 5.212, 14.159], [9.111, 2.59, 14.326], [1.817, 5.88, 11.034], [5.752, 9.803, 11.356], [7.633, 6.863, 9.773], [3.579, 7.3, 19.423], [5.334, 9.764, 17.387], [3.242, 0.539, 18.186], [5.185, 7.179, 17.512], [8.489, 10.41, 17.738], [6.837, 8.688, 15.2], [0.728, 3.948, 14.941], [5.24, 6.263, 19.871], [10.429, 6.307, 16.358]]}, "run_times": ["melt and quench of 2 cells with the learned potential PET-MAD, 64 runs (158 atoms): 1,966 to 4,964 s each on 4 vCPUs (AMD EPYC, Intel Xeon).", "r²SCAN relaxation, 126 runs (158 atoms): 101 to 1,729 s each on 16 vCPUs (AMD EPYC, Intel Xeon).", "HSE06 single point, 4 runs (158 atoms): 410 to 620 s each on 16 vCPUs (AMD EPYC)."]}